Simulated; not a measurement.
{"formula": "Ni2CuSn", "space_group": "Fm-3m", "property": "electron–phonon coupling and superconductivity", "method": {"name": "An attempt at harmonic phonons and their coupling to the electrons by linear response in PBEsol, with spin–orbit coupling", "program": "dft", "known_error": "In our tests on 11 heavy superconductors it gave 0.4 to 3.4 times the measured transition temperatures, and typically 0.8 times."}, "notes": ["The second relaxation has no spin–orbit coupling.", "It's in PBEsol since we don't run r²SCAN's linear response with spin–orbit coupling.", "The remaining notes are on the crystal's structure and ground state.", "A real form can lie above another if it is made at high pressure or temperature. DFT can also misrank two forms, as r²SCAN puts rutile above anatase, and hcp Co above bcc."], "structure": {"cell": {"a": 5.916}, "sites": [["Ni", "8c", 0.25, 0.25, 0.25], ["Cu", "4a", 0, 0, 0], ["Sn", "4b", 0.5, 0.5, 0.5]], "relaxed_in": "r²SCAN", "starting_structure": "a measured one from the Crystallography Open Database"}, "values": {"electron_phonon_coupling_lambda": null, "superconducting_temperature_K": null}, "ground_state": {"method": "r²SCAN", "program": "dft", "energy_above_hull_meV_per_atom": 39, "magnetic_order": "none"}, "notes_on_the_results": {"notes": ["No value is given. In PBEsol it has an imaginary harmonic phonon, of 3.2i meV at q = (0.5, 0.5, 0) in the reciprocal axes of the cell that is given. The crystal may distort, or be held by its atoms' own motion, or the functional may be wrong. A mode this small can also come from too few k-points. In that phonon, Ni has 60% of the atoms' mean square displacement, Sn 23% and Cu 17%. Of the mean square motion between Ni and its nearest neighbours (Cu and Sn), 1% is along the bonds and the rest across them. There were 2 runs, in which the phonons' mesh, the k-points and the Fermi surface's mesh stood for supercells of the following widths. At 13, 38 and 100 Å, some phonons came out imaginary between the calculated wavevectors. At 17, 33 and 117 Å, a calculated phonon was imaginary, at 3.2i meV. For the linear response, the crystal was first relaxed again in PBEsol, where its volume is 1.1% smaller.", "The remaining notes are on the crystal's structure and ground state.", "Another structure of this formula, one from Alexandria in space group Pmmn, lies 7 meV per atom below the crystal."]}, "run_times": {"this_property": ["PBEsol single point (4 atoms, 6×6×6 k-mesh): 4 s on 4 vCPUs (AMD EPYC).", "PBEsol relaxation, 2 runs (4 atoms): 6 s (9×9×9 k-mesh, 4 steps) and 14 s (16×16×16 k-mesh, 5 steps) on 4 vCPUs (AMD EPYC).", "PBEsol+SOC DFPT electron–phonon coupling with its ground state, Boltzmann resistivity and Eliashberg equations, completed despite an imaginary phonon (4 atoms, 9×9×9 k-mesh, 3×3×3 q-mesh, 24×24×24 fine k- and q-mesh): 17 min on 60 vCPUs (Intel Xeon).", "PBEsol+SOC DFPT electron–phonon coupling with its ground state, Boltzmann resistivity and Eliashberg equations, stopped early after an imaginary phonon (4 atoms, 8×8×8 k-mesh, 4×4×4 q-mesh): 94 s on 60 vCPUs (Intel Xeon).", "Together these used 19 vCPU-hours."]}}